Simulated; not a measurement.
{"formula": "Ti2RhGa3", "space_group": "P6_3/mmc", "property": "relaxed structure and formation energy", "method": {"name": "r²SCAN", "program": "dft", "known_error": "On alloys and other crystals with few anions or none in our tests, it missed measured formation enthalpies by 0.05 eV per atom and volumes by 1.5% on average. Its competing phases and elements may have used any of our builds. Put on one zero, their energies agreed within 0.13 meV per atom in nine of ten, but about one magnetic run in fifty ended in another state."}, "notes": ["A learned potential took the relaxation's first steps, and DFT finished it. No distortion of lower symmetry was looked for, except any that an order of spins or orbitals brings, so the crystal may be unstable against one.", "The hull is built from a list of measured and predicted phases of these elements, in the same method. Most of those were relaxed by a learned potential and then loosely by DFT, which in a few left the potential's cell as it was.", "In our tests the cohesive energies of 22 transition metals missed by 0.4 eV per atom on average, and a compound carries its elements' errors in proportion.", "The states at the Fermi level are averaged over about 0.1 eV.", "A label such as Ga1 counts that element's sites, in the structure's order.", "The formation energy is relative to ω-Ti (lower in r²SCAN than its usual form), fcc Rh and α-Ga.", "Our list of phases has no other structure of this formula, so none was compared."], "caution": "Some of these results are doubtful; see the notes after them.", "values": {"formation_energy_eV_per_atom": -0.631, "energy_above_hull_meV_per_atom": 27, "cohesive_energy_eV_per_atom": 4.52, "band_gap_eV": 0.0, "states_at_fermi_level_per_eV_per_atom": 0.46, "unenhanced_sommerfeld_coefficient_mJ_per_K2_per_mol_of_atoms": 1.08, "density_g_per_cm3": 7.36, "volume_Å3_per_atom": 15.32, "magnetic_order": "antiferromagnetic", "kind_of_order_is_decided_in_this_method": true, "net_moment_μB_per_formula_unit": 0.0, "dimensions_of_bonding": 3, "is_polar": false, "nearest_neighbours_Å": {"Rh–Ga": 2.48, "Ga–Ga": 2.55, "Ti–Ti": 2.72}, "neighbours": {"Ti": "2 Ti at 2.72 and 3.02 Å, 9 Ga (3 at 2.77, 3 at 2.83 and 3 at 3.06 Å) and 3 Rh at 2.83 Å", "Rh": "5 Ga (3 at 2.48 and 2 at 2.58 Å) and 6 Ti at 2.83 Å", "Ga1": "3 Rh at 2.48 Å, 6 Ti at 2.83 Å and 2 Ga at 3.15 Å", "Ga2": "4 Ga (3 at 2.55 and 1 at 3.15 Å), 1 Rh at 2.58 Å and 6 Ti (3 at 2.77 and 3 at 3.06 Å)"}, "lowest_mixture_of_other_formulas": [{"formula": "Ti8Rh7Ga15", "space_group": "Imm2", "share_of_atoms": 0.714, "formation_energy_eV_per_atom": -0.71, "structure_is_by_analogy": true}, {"formula": "TiGa", "space_group": "P4/mmm", "share_of_atoms": 0.286, "formation_energy_eV_per_atom": -0.527, "structure_is_from": "the Materials Project"}], "energy_above_that_mixture_meV_per_atom": 27}, "structure": {"cell": {"a": 4.303, "c": 11.467}, "sites": [["Ti", "4e", 0, 0, 0.1315], ["Rh", "2c", "1/3", "2/3", 0.25], ["Ga", "2d", "1/3", "2/3", 0.75], ["Ga", "4f", "1/3", "2/3", 0.0249]], "relaxed_in": "r²SCAN", "before_relaxation": {"source": "a calculated one from the Alexandria database", "space_group": "P6_3/mmc", "cell": {"a": 4.337, "c": 11.492}, "sites": [["Ti", "4e", 0, 0, 0.1298], ["Rh", "2c", "1/3", "2/3", 0.25], ["Ga", "2d", "1/3", "2/3", 0.75], ["Ga", "4f", "1/3", "2/3", 0.0236]]}}, "notes_on_the_results": {"notes": ["Only some starts reach its moments, and DFT often gives such a metal moments that the real one lacks, so this one's may not be real."]}, "run_times": {"relaxation_and_ground_state": ["The learned potential PET-MAD, first guess at the structure, which DFT may not use (12 atoms): 15 s on 4 vCPUs (AMD EPYC).", "r²SCAN single point, 12 runs: from 6 s (12 atoms, 192 k-points, light settings) to 24 s (24 atoms, 96 k-points, light settings) on 4 vCPUs (AMD EPYC), summing to 2.9 min.", "r²SCAN single point, 7 runs (24 atoms, spin-polarised): from 15 s (96 k-points, light settings) to 42 s (240 k-points) on 16 vCPUs (AMD EPYC), summing to 2.7 min.", "r²SCAN relaxation, 7 runs (spin-polarised): from 14 s (12 atoms, 324 k-points, 5 steps) to 31 s (24 atoms, 120 k-points, 7 steps) on 16 vCPUs, summing to 2.4 min.", "r²SCAN single point with band energies (24 atoms, 240 k-points, bands at 126 k-points, spin-polarised): 2.1 min on 16 vCPUs (Intel Xeon).", "Together these used 2.1 vCPU-hours."]}}